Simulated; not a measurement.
{"material": "amorphous Si₇₅K₂₅ oxide", "nominal_atomic_percent": {"K": 9.52, "O": 61.9, "Si": 28.57}, "how_its_cells_were_made": "The learned potential PET-MAD-S 1.6 cooled 6 melts of about 101 atoms (starting temperature 4100 to 4300 K) at 90 to 95 K/ps, with its pressure corrected to DFT's, to 45% of their starting temperature, and then to 300 K in a few ps. VASP, in r²SCAN+rVV10 without spin, then relaxed each glass's atoms and volume at 0 K. Springs kept the hot anions from pairing. So fast a quench leaves more disorder than a real glass has, and the composition may really crystallise or unmix.", "cell": "Number 6 of 6. One cell's values scatter about the glass's.", "atoms_in_the_cell": {"K": 10, "O": 63, "Si": 29}, "structure": {"method": "A learned potential's quench, last relaxed in r²SCAN+rVV10 by our DFT code.", "cubic_cell_side_angstrom": 12.184, "positions_angstrom": {"K": [[8.5, 8.02, 1.84], [7.56, 6.57, 5.49], [7.16, 1.3, 6.15], [2.91, 6.38, 6.8], [4.01, 3.38, 9.54], [3.24, 7.87, 0.97], [6.14, 5.23, 2.54], [2.43, 1.93, 0.21], [4.09, 11.71, 10.73], [8.51, 5.36, 11.03]], "O": [[6.81, 0.05, 0.11], [1.12, 3.94, 1.82], [8.89, 10.44, 0.22], [9.78, 10.42, 6.0], [10.43, 2.69, 8.63], [5.98, 0.32, 3.43], [0.39, 6.81, 10.47], [5.55, 10.94, 6.97], [6.67, 7.32, 10.45], [3.17, 8.83, 3.45], [9.91, 0.54, 11.7], [5.14, 1.97, 11.47], [6.28, 2.91, 4.23], [9.79, 2.25, 1.45], [9.88, 0.7, 7.03], [2.35, 8.03, 9.45], [6.94, 10.42, 2.0], [5.16, 7.27, 4.36], [1.25, 9.8, 1.92], [0.86, 2.8, 4.15], [0.68, 8.1, 3.79], [1.08, 6.53, 1.59], [0.12, 1.88, 10.43], [2.94, 11.45, 6.47], [2.55, 1.3, 9.54], [6.39, 2.2, 1.65], [2.19, 5.2, 9.04], [0.7, 11.52, 9.61], [10.89, 6.65, 2.68], [7.83, 10.97, 4.4], [8.78, 5.34, 1.65], [1.96, 11.62, 0.13], [10.94, 4.11, 3.02], [5.38, 10.01, 4.04], [0.54, 10.6, 7.08], [11.9, 4.47, 9.79], [1.4, 10.44, 4.56], [6.64, 9.11, 8.63], [5.76, 7.44, 0.74], [0.25, 1.18, 7.97], [7.84, 2.32, 11.71], [11.33, 2.55, 6.07], [4.77, 7.39, 8.6], [10.53, 10.88, 8.53], [0.75, 0.53, 5.41], [9.92, 11.93, 2.04], [1.2, 9.1, 11.61], [11.54, 10.72, 0.3], [4.44, 8.7, 10.86], [12.17, 9.05, 9.19], [7.24, 6.41, 8.01], [10.15, 3.15, 11.18], [7.47, 9.2, 6.21], [10.93, 1.3, 3.78], [6.57, 9.7, 11.68], [8.31, 1.43, 3.42], [1.56, 4.87, 11.63], [7.99, 11.27, 7.77], [3.78, 9.9, 8.5], [0.76, 5.48, 3.95], [9.0, 8.48, 4.2], [3.94, 9.04, 5.98], [11.28, 5.12, 0.62]], "Si": [[10.14, 11.44, 0.5], [9.39, 2.04, 12.07], [7.3, 10.75, 0.45], [6.9, 10.1, 7.41], [8.61, 9.68, 5.09], [0.96, 8.29, 10.23], [1.4, 11.32, 5.91], [1.04, 0.93, 9.41], [12.11, 10.54, 8.59], [1.64, 9.36, 3.42], [10.3, 5.25, 1.98], [4.03, 10.34, 6.94], [0.71, 5.14, 0.78], [3.87, 8.51, 9.35], [6.44, 1.66, 0.11], [5.89, 8.22, 11.58], [0.98, 10.43, 0.41], [11.25, 3.04, 10.01], [6.52, 10.98, 3.46], [0.28, 6.77, 3.03], [0.36, 4.04, 3.28], [12.05, 1.74, 4.85], [6.7, 1.81, 3.2], [1.06, 5.35, 10.09], [9.73, 1.21, 2.71], [4.51, 8.69, 4.43], [9.57, 11.32, 7.32], [11.03, 1.78, 7.45], [6.44, 7.46, 8.82]]}}, "density": {"method": "The volume that VASP's r²SCAN+rVV10 gave after the learned potential's quench.", "known_error": "It was 4% from the measured density (root mean square) in 45 oxide glasses and dense films.", "caution": "Some of these results are doubtful; see the notes after them.", "g_per_cm3": 2.03, "notes_on_the_results": {"caution": ["In this cell, 12% of the volume lies over 2.2 Å from any atom, where another cell of this glass has 3%. Such holes can put the density, the conductivity and the dielectric constants far under a dense film's."]}}, "thermal_conductivity": {"method": "Calculated by the harmonic theory of Allen and Feldman, in r²SCAN+rVV10 without spin, by our plane-wave PAW DFT code. That relaxed the cell's atoms again at its volume, to 0.003 eV/Å, and found its force constants by perturbation theory, at 500 eV and Γ. They were interpolated to 4×4×4 wavevectors, with the long-ranged forces of the Born charges. A mode's diffusivity sums its couplings to the others by the heat flux, and we gave that sum's delta function a Gaussian's standard deviation of 1.3 meV, which is four spacings of the lower half of the modes. The modes have Bose–Einstein statistics, and the structure is frozen at every temperature. Anharmonicity, the long free paths of sound waves, any electrons' heat and a film's interfaces are left out.", "known_error": "It usually reads low, and it failed its check on films. For about 55 bulk oxide glasses at room temperature, it gave a median 0.8 of the measured value, and 0.65 to 1.1 for eight in ten. About a quarter of those were measured as diffusivities, which we multiplied by our own heat capacities. For 19 oxide and nitride films the median was 0.8 too, but that range was 0.5 to 1.6, and it predicted the changes between one laboratory's films no better than assuming none. In–Zn and In–Ga–Zn oxides read 0.45 to 0.75, and no oxide of Hf or Zr could be checked. Other temperatures are nearly unchecked, and the cold values can be much lower still, as Si₃N₄'s was at 100 K.", "cautions": ["Some of these results are doubtful; see the notes after them."], "at_300_k_w_per_m_k": 0.568, "along_x_y_and_z_at_300_k_w_per_m_k": [0.566, 0.478, 0.661], "by_temperature_w_per_m_k": {"100 K": 0.319, "150 K": 0.415, "200 K": 0.482, "250 K": 0.531, "300 K": 0.568, "400 K": 0.621, "500 K": 0.655, "600 K": 0.677}, "notes_on_the_results": {"cautions": ["In this cell, some interpolated modes away from Γ are imaginary, and are left out."]}}, "dielectric_response": {"method": "Perturbation theory in r²SCAN+rVV10 by our DFT code, on a shifted 2×2×2 mesh, with the ions' part from the harmonic modes at Γ. One soft mode can dominate that part in a cell.", "known_error": "These weren't themselves checked against measurements. In 356 oxide cells both constants were a median 2% above those of a method in VASP, whose static constant erred by about 25% against measured oxides. That one was 1.6 to 1.8 times too high for five of nine films with much La or Zr, and only 0.4 to 0.6 of the four highest measured constants, those of Nb₂O₅, SrTa₂O₆, LaLuO₃ and a bismuth borate.", "electronic_dielectric_constant": 2.03, "static_dielectric_constant": 5.11, "mean_born_charges_e": {"K": 1.15, "O": -1.56, "Si": 2.99}}, "run_times": ["r²SCAN+rVV10 relaxation, perturbation theory with a field and Allen–Feldman sums in our DFT code (102 atoms): 577 s on 16 vCPUs (AMD EPYC)."]}